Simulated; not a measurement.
{"formula": "SrTe3O8", "space_group": "P4_2/m", "property": "surface energy and band edges", "of": {"face": "(1 0 0)", "terminations": ["half a plane of O, with Te at 0.19 Å beneath it as cut", "half a plane of O, with O at 0.54 Å and 2 O at 1.13 Å beneath it as cut"]}, "method": {"name": "r²SCAN on a slab, with HSE06 for the band edges that are marked so", "program": "dft", "known_error": "In our tests on ten faces, ionisation energies were on average 0.4 eV off in HSE06 and 0.8 in r²SCAN, and up to 1.1 and 1.7 too low (MgO), and seven faces' affinities 0.3 and 0.4 eV off on average, and up to 0.9 and 1.2; the surface energy is untested."}, "notes": ["The band edges are the crystal's own, and leave out the face's states in the gap, which either side may hold.", "The cut leaves half of one plane on each side, and a face that ends in a whole plane can have very different values.", "The cut breaks 10.7 Sr–O (2.53 to 3.11 Å) and 4.3 Te–O (1.93 to 2.19 Å) bonds per nm², for the two new faces together.", "The slab's two sides differ, so its energy and stress are their means, and any pair of numbers is in the order of the terminations.", "The slab is bare and stoichiometric. A learned potential (PET-OMat) chose its cut and starting positions, from which r²SCAN relaxed it, with its middle held. A reconstruction may have been missed.", "The values leave out spin–orbit coupling.", "The remaining notes are on the crystal's structure and ground state.", "The gap in r²SCAN is typically 20 to 30% too narrow, by our tests."], "caution": "Some of these results are doubtful; see the notes after them.", "structure": {"cell": {"a": 6.87, "c": 6.776}, "sites": [["Sr", "2e", 0, 0, 0.25], ["Te", "2c", 0, 0.5, 0], ["Te", "4j", 0.436, 0.2169, 0], ["O", "4j", 0.119, 0.2453, 0], ["O", "4j", 0.3231, 0.9541, 0], ["O", "8k", 0.1852, 0.5901, 0.1947]], "relaxed_in": "r²SCAN", "starting_structure": "a measured one from the Crystallography Open Database", "slab": {"atoms": 144, "thickness_A": 20.6, "surface_cell": {"a": 6.87, "b": 13.55, "gamma": 90.0}}}, "values": {"mean_surface_energy_J_per_m2": 0.72, "ionisation_energy_eV": [6.57, 7.66], "electron_affinity_eV": [3.58, 4.68], "ionisation_energy_hse06_eV": [7.04, 8.14], "electron_affinity_hse06_eV": [3.32, 4.41], "filled_surface_states_above_valence_top_eV": 0.57, "empty_surface_states_below_conduction_bottom_eV": 0.47, "mean_tensile_surface_stress_averaged_over_directions_N_per_m": 0.4, "outer_atoms_move_out_from_slab_middle_A": [{"O": 0.08}, {"O": -0.13}]}, "ground_state": {"method": "r²SCAN", "program": "dft", "energy_above_hull_meV_per_atom": 0, "magnetic_order": "none"}, "notes_on_the_results": {"notes": ["Relaxing moves O atoms by up to 1.2 Å, so the values are of a face that has rearranged, and may no longer end as it was cut.", "The surface stress isn't converged with thickness: a thinner slab gives 0.6 N/m.", "Another cut of this face, which the learned potential puts about as low or lower, wasn't calculated to the end or failed a check."]}, "run_times": {"this_property": ["The learned potential PET-OMat, first guess at the structure, which DFT may not use (24 atoms): 14 s on 4 vCPUs (Intel Xeon).", "The learned potential PET-OMat, screening and relaxations of candidate slabs, 3 runs (at most 128 atoms): from 2.2 min (1 face) to 18 min (13 faces) on 16 vCPUs (AMD EPYC), summing to 26 min.", "r²SCAN relaxation in a fixed cell (96 atoms, 4 k-points, cell with vacuum, 9 steps): 1.7 min on 16 vCPUs (AMD EPYC).", "r²SCAN relaxation in a fixed cell (72 atoms, 6 k-points, cell with vacuum, 8 steps): 4 s on one H100 GPU.", "r²SCAN single point, 5 runs: from 24 s (24 atoms, 45 k-points) to 3.8 min (96 atoms, 6 k-points, cell with vacuum) on 4 vCPUs, summing to 7.9 min.", "r²SCAN relaxation in a fixed cell, 4 runs (cell with vacuum): from 63 s (96 atoms, 6 k-points, 9 steps) to 2.8 min (144 atoms, 6 k-points, 10 steps) on 16 vCPUs (AMD EPYC), summing to 7.7 min.", "r²SCAN single point, 12 runs: from 18 s (72 atoms, 4 k-points, cell with vacuum) to 7.8 min (144 atoms, 32 k-points, cell with vacuum) on 16 vCPUs (AMD EPYC), summing to 19 min.", "r²SCAN single point, 2 runs: 13 s (24 atoms, 36 k-points) and 32 s (48 atoms, 24 k-points) on 4 vCPUs (AMD EPYC).", "r²SCAN single point with band energies, 3 runs (cell with vacuum): from 1.8 min (120 atoms, 9 k-points, bands at 17 k-points) to 4.1 min (144 atoms, 6 k-points, bands at 14 k-points) on 16 vCPUs, summing to 9.5 min.", "r²SCAN single point with band energies, 2 runs (24 atoms, bands at 1 k-point): 9 s (3×3×3 k-mesh) and 10 s (36 k-points) on 4 vCPUs (AMD EPYC).", "HSE06 single point with band energies (24 atoms, 36 k-points, bands at 1 k-point): 28 s on 16 vCPUs (AMD EPYC).", "HSE06 single point, 3 runs (cell with vacuum): from 93 s (72 atoms, 4 k-points) to 4.5 min (96 atoms, 4 k-points) on 16 vCPUs, summing to 7.7 min.", "Together these used 20 vCPU-hours and 4 s of an H100.", "These runs were for 4 cuts of its faces together."]}}